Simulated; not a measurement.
{"formula": "Al2SiO4F2", "space_group": "Pnma", "property": "pair of antisites", "of": {"defect": "Al and Si on each other's sites", "charge": 0}, "method": {"name": "r²SCAN supercell, relaxed in a fixed cell", "program": "dft", "known_error": "It wasn't checked against measurement; in our tests larger cells changed it by up to 0.52 eV, and may change it by more where the two atoms aren't neighbours or leave their sites."}, "notes": ["Two nearby atoms of unlike elements, from among Al and Si, were exchanged in a supercell of 108 atoms that repeats every 9.6 Å, and all atoms were relaxed in the fixed cell.", "Only the neutral defect was calculated, though in a crystal with a gap a charged one may cost less.", "The remaining notes are on the crystal's structure and ground state.", "The gap in r²SCAN is typically 20 to 30% too narrow, by our tests."], "structure": {"cell": {"a": 8.796, "b": 8.392, "c": 4.652}, "sites": [["Al", "8d", 0.1306, 0.0829, 0.0966], ["Si", "4c", 0.4402, 0.25, 0.8976], ["O", "4c", 0.0317, 0.25, 0.296], ["O", "4c", 0.2559, 0.25, 0.9578], ["O", "8d", 0.0108, 0.5922, 0.2107], ["F", "8d", 0.2476, 0.5569, 0.9023]], "relaxed_in": "r²SCAN", "starting_structure": "a measured one from the Crystallography Open Database"}, "values": {"energy_to_exchange_two_nearby_atoms_eV": 1.78}, "ground_state": {"method": "r²SCAN", "program": "dft", "energy_above_hull_meV_per_atom": 0, "magnetic_order": "none"}, "notes_on_the_results": {"notes": ["The cheapest pair is Al–Si (3.17 Å), whose exchange takes 1.78 eV.", "The mean distance to the atoms that were nearest to each site goes from 1.86 to 1.77 Å with Si on Al's site (4 O and 2 F) and from 1.64 to 1.76 Å with Al on Si's site (4 O).", "The crystal's gap in r²SCAN is 6.93 eV, and the swap leaves no level deep in it, and no free electrons or holes. Its filled levels lie up to about 0.3 eV above the valence band.", "A learned potential (PET-OMat) gave DFT its first guesses, and found no other low minimum by pushing the atoms around this pair, leaving aside any in which it goes back. Also relaxed: Al–Si (3.19 Å), at the same energy; Al–Si (3.20 Å), 0.01 eV higher; Al–Si (3.21 Å), 0.09 eV higher."]}, "run_times": {"this_property": ["The learned potential PET-OMat, relaxations of a supercell with an antisite pair (108 atoms, 4 defect positions): 1.7 min on 16 vCPUs (AMD EPYC).", "r²SCAN relaxation in a fixed cell, 5 runs (108 atoms, 8 k-points): from 26 s (5 steps) to 77 s (4 steps) on 16 vCPUs (Intel Xeon), summing to 3.9 min.", "r²SCAN single point, 12 runs (108 atoms): from 22 s (8 k-points, spin-polarised) to 98 s (18 k-points) on 16 vCPUs, summing to 12 min.", "r²SCAN single point, 2 runs (36 atoms): 8 s (24 k-points) and 13 s (54 k-points) on 4 vCPUs (AMD EPYC).", "Together these used 4.7 vCPU-hours.", "Its runs, timed or not, include those on the perfect crystal."]}}